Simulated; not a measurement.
{"film": "amorphous In–Ga–Zn oxide (In:Ga:Zn = 2:1:1)", "defect": "an oxygen vacancy", "method": "Plane-wave PAW DFT in VASP 6.6.1, with the potentials In_d, Ga_d_GW, Zn, O and H, at 450 eV, in a periodic amorphous cell of about 72 metal atoms, made self-consistent at the one k-point (¼, ¼, ¼). Each run begins with a rough one in PBEsol, which in a charged cell gives a BRMIX warning, as it starts from neutral atoms. Every run is a single point at a structure that r²SCAN relaxed in our DFT code, in a cell that a learned potential had quenched. A defect's structure is a minimum from a search about one site. It needn't be the lowest there, nor its charge the stable one. The cell has one defect for about 100 O, and a uniform background cancels any charge. Its O are matched to the perfect film's by the least movement, which also names any vacant site, and a distance from the defect is from the nearest of that site and its H. r²SCAN and LAK are meta-GGAs, and HSE06 is a screened hybrid. A shift is a core electron's binding energy, as XPS sees it, less its element's mean in the perfect cell. An initial-state shift has no hole, and is that of the depth of r²SCAN's 1s level, for the metals too. A shift with the hole comes from the cost in total energy of taking an electron from one atom's O 1s, In 3d, Ga 2p or Zn 2p shell and out of the cell, while the valence electrons relax, without spin, and the atoms and the other core electrons are held. That cost less the 1s level's depth is set against its mean over eight O, or two atoms of that metal, drawn at random from the perfect cell, and the difference is added to the initial-state shift. A defect's cell is aligned with the perfect one on the levels of the half of the atoms that lie furthest from the defect. The atoms described are any hydroxyl's O, the nearest metal to any H on metal and, where electrons are trapped, the nearby metal or pair of metals whose spheres gain most s electrons in r²SCAN. Beside an H, those must also match the metals that hold the electrons in our DFT code. If that leaves no O or no metal, the most changed one is added, which is that within 4 Å whose 1s level the defect moves most, up or down. In, Ga and Zn count as bonded to O within 2.65, 2.35 and 2.5 Å, and to H within 2.45, 2.2 and 2.25, and H to O within 1.3.", "film's_making": "The film is modelled by 8 cubic, periodic and stoichiometric cells of 171 atoms, with no surface and no hydrogen of their own. A learned potential cooled each from a melt, at 10 K/ps from 1,900 to 700 K, at no pressure. r²SCAN relaxed the cells to zero pressure, though a cube keeps a shear stress of about 1 GPa, and aged them: it put a vacancy (neutral, and +2) or a proton at each O, or a hydride beside each metal atom, relaxed, undid that and relaxed again, and kept any form that was over 0.04 eV lower with no O–O or metal–metal bond. A wider search can still find lower ones. A sputtered or ALD film isn't made so, and its structure may differ.", "known_errors": "An initial-state shift can have the wrong sign beside a defect: in our first 450 or so defects, r²SCAN's hole added 0.4 to 1.0 eV at a hydroxyl, and took 0.3 to 1.0 eV from a metal with trapped electrons, 0.2 ± 0.1 from a hydride's metal and 0.1 ± 0.2 from an O beside a vacancy. Beside a charged defect that was alone, with no free carriers, the shifts would be roughly 0.2 eV higher for each positive charge and lower for each negative one, which can be 100% of them, and that isn't added. The few drawn atoms leave the zero of the shifts with a hole unsure by about 0.04 eV, or 8% of a shift of 0.5 eV. In five defects' cells, a cutoff of 600 eV or four k-points moved r²SCAN's shifts by at most 0.01 eV, or 2% of their mean size. Between gases, such shifts were within about 5% of those of PySCF with all electrons, though each metal had only two or three gases. No larger cell was tried, and no second code has repeated a film.", "lab_check": "Against hydroxyls' measured O 1s shifts in eight crystalline hydroxides and oxyhydroxides, r²SCAN's were 14% (0.16 eV) off on average, mostly too small, which passes our bar of 25%. LAK's and HSE06's were 12% off. In amorphous InGaZnO₄, ZnGa₂O₄ and ZnAl₂O₄, seven separations of O 1s from a metal's line, less the same in that metal's own oxide, were 92% (0.23 eV) off in r²SCAN, which misses that bar, though the sources themselves scatter by 0.1 to 0.3 eV. The shifts of metal–metal bonds in GaSe and InSe had the right sign and were 33% too small, but are too few for a test. No shift at a vacancy or a hydride was checked.", "series": "XPS shifts: oxygen vacancies in amorphous In–Ga–Zn oxide (In:Ga:Zn = 2:1:1)", "cell": {"name": "cell 6, site 108", "atoms_with_no_defect": "In36 Ga18 Zn18 O99", "side_Å": 13.0, "film's_density_g/cm³": 6.1}, "charge": "0", "metals_about_the_vacant_site_in_the_perfect_film": "InGaZn2", "atoms_within_4_Å_of_the_defect_or_described_below,_by_their_numbers_in_this_cell,_xyz_in_Å": "the vacant site: 0.00 0.00 0.00; In 15: 0.67 -1.05 0.77; Ga 41: -1.12 -0.34 -1.34; Zn 57: -0.90 1.34 0.80; O 138: 0.02 1.64 -1.66; O 126: 0.02 0.93 2.42; O 81: 1.06 -2.26 -0.98; Zn 54: 1.80 1.93 -1.03; O 162: -2.26 -1.74 -0.47; O 103: -0.28 -0.66 -2.99; O 98: 2.69 -0.89 1.32; O 97: 0.09 -1.68 2.67; O 115: 2.24 2.07 0.92; O 95: -2.93 1.36 0.94; O 104: -2.80 0.48 -1.82; O 167: -0.89 3.26 0.47; Ga 43: 0.94 -2.05 -2.87; Ga 50: -0.86 -0.29 3.55; Zn 62: 1.74 1.69 2.82; Zn 56: 3.65 0.71 0.70; In 21: -3.85 -0.33 -0.06; O 134: 3.54 1.02 -1.33", "about_this_form": ["In r²SCAN this form's highest filled level lies 0.3 to 0.7 eV under the conduction edge. "], "atoms": [{"line": "O 1s of atom 138", "is": "the most changed O within 4 Å", "neighbours_(and_how_many_O_each_metal_has)": "Zn at 1.91 Å (4 O), In at 2.09 Å (5 O), In at 2.16 Å (6 O), Ga at 2.31 Å (4 O)", "from_the_defect_Å": 2.34, "in_the_perfect_film": "Zn at 1.92 Å (4 O), In at 2.04 Å (5 O), In at 2.07 Å (6 O), Ga at 2.33 Å (5 O)", "moved_from_there_Å": 0.21, "initial-state_shift_in_r²SCAN_eV": 0.31, "of_which_the_change_from_the_perfect_film_eV": 0.47, "shift_with_the_hole_eV": {"r²SCAN": 0.02, "LAK": -0.03, "HSE06": 0.02}}, {"line": "In 3d of atom 15", "is": "a metal with a share of the trapped electrons", "neighbours": "O at 2.08, 2.09 and 2.17 Å; nearest metal Zn at 2.86 Å", "from_the_defect_Å": 1.47, "in_the_perfect_film": "O at 2.08, 2.09, 2.11, 2.12 and 2.25 Å; nearest metal Zn at 3.16 Å", "moved_from_there_Å": 0.68, "s_electrons_gained_in_r²SCAN": 0.09, "initial-state_shift_in_r²SCAN_eV": 0.25, "of_which_the_change_from_the_perfect_film_eV": 0.51, "shift_with_the_hole_eV": {"r²SCAN": -0.31, "LAK": -0.33, "HSE06": -0.36}}, {"line": "Ga 2p of atom 41", "is": "a metal with a share of the trapped electrons", "neighbours": "O at 1.89, 1.93, 2.01 and 2.31 Å; nearest metal Zn at 2.73 Å", "from_the_defect_Å": 1.78, "in_the_perfect_film": "O at 1.86, 1.87, 1.90, 1.98 and 2.33 Å; nearest metal In at 3.02 Å", "moved_from_there_Å": 0.13, "s_electrons_gained_in_r²SCAN": 0.07, "initial-state_shift_in_r²SCAN_eV": 0.54, "of_which_the_change_from_the_perfect_film_eV": 0.21, "shift_with_the_hole_eV": {"r²SCAN": -0.05, "LAK": -0.05, "HSE06": -0.07}}], "other_atoms_within_4_Å": {"columns": "the atom (and its neighbours), its distance from the defect in Å, its initial-state shift in r²SCAN, and the change in that from the perfect film, in eV", "rows": ["Zn 57 (3 O, was 4 O) 1.80 0.39 0.82", "O 126 (GaZn2) 2.59 -0.49 0.42", "O 81 (In2Ga) 2.68 -0.39 0.03", "Zn 54 (4 O) 2.83 0.18 0.08", "O 162 (InGa2) 2.89 -0.05 -0.11", "O 103 (InGa2) 3.08 0.17 0.00", "O 98 (InZn3) 3.12 -0.02 -0.11", "O 97 (In2Ga) 3.16 -0.54 -0.01", "O 115 (InZn3) 3.19 -0.10 -0.01", "O 95 (In3Zn) 3.37 0.26 -0.01", "O 104 (InGa2) 3.38 0.15 -0.08", "O 167 (In2GaZn) 3.41 -0.01 0.02", "Ga 43 (4 O) 3.65 -0.29 -0.06", "Ga 50 (5 O) 3.66 -0.24 0.14", "Zn 62 (4 O) 3.72 -0.46 0.19", "Zn 56 (4 O) 3.78 -0.15 -0.13", "In 21 (6 O) 3.86 0.15 -0.04", "O 134 (InZn3) 3.91 0.13 -0.04"]}, "initial-state_shifts_in_r²SCAN_of_the_cell's_98_O": {"mean_change_from_the_perfect_film_of_the_12_within_4_Å_eV": 0.05, "greatest_eV": {"here": 0.73, "at_the_same_sites_in_the_perfect_film": 0.85}, "number_over_+0.8_eV": {"here": 0, "at_the_same_sites_in_the_perfect_film": 1}}, "mean_seconds_for_one_hole_on_16_vCPUs,_with_the_last_two_starting_from_r²SCAN's_orbitals": {"the start in PBEsol": 207, "r²SCAN": 337, "LAK": 486, "HSE06": 2350}, "run_times": ["r²SCAN ground state, with core levels and field gradients, in VASP, 2 runs (170 to 171 atoms): 400 to 719 s each on 16 vCPUs (AMD EPYC, Intel Xeon).", "single points with a core hole in r²SCAN, then LAK, then HSE06, in VASP, 3 runs (170 atoms): 2,788 to 3,754 s each on 16 vCPUs (AMD EPYC, Intel Xeon).", "LAK ground state, with core levels and field gradients, in VASP (170 atoms): 782 s on 16 vCPUs (AMD EPYC).", "HSE06 ground state, with core levels and field gradients, in VASP (170 atoms): 4,190 s on 16 vCPUs (AMD EPYC)."]}